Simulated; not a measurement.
{"step": "Al(C2H5)I* → AlI* + C2H5*", "face": "θ-CuAl₂(101)", "about": "Part of a network of reactions for the thermal atomic layer deposition of CuAl2 on itself. The slab was cut from the crystal at rev-vdW-DF2's lattice (a = 6.044, c = 4.870 Å), and is 6.3 Å thick, with its lowest 42% of atoms held and Al and Cu outermost. In rev-vdW-DF2 its surface energy is 20% above that of the lowest face that was tried, (001), at chemical potentials midway between those of the film's equilibria with its two neighbouring solids. In rev-vdW-DF2's tests of this slab with Cl, CO and an adatom, a finer k-mesh than the energies' moved an energy of adsorption by up to 0.03 eV (2.5%), a wider cell (where the site was the same) by 0.01 eV (1.1%), and more held layers by 0.11 eV (10.4%), where the percentages are of those energies' mean size. By rev-vdW-DF2's static energies this ending would take up more Al even at the film's Al-poor limit, so a lone fragment here binds to a face that would probably be partly covered. The film is taken to be this form of the crystal, though it may grow in another, or be amorphous.", "method": "Plane-wave PAW DFT in our DFT code. rev-vdW-DF2 made the structures and vibrations, from starts that learned potentials proposed, and r²SCAN+rVV10, optB88-vdW and RPBE are single points on those structures. optB88-vdW is close kin to rev-vdW-DF2, so their agreement shows little, and RPBE has no dispersion, so it binds large fragments too weakly. A star marks what is adsorbed. Each fragment is alone in its cell on a clean face, where a film that grows is crowded and rough. Energies are electronic, with no zero-point energy unless they say so. The slab is Al48Cu24, with its lowest 30 atoms held, in a cell of 1.41 nm² by 25 Å, with a dipole correction. Its k-mesh is 2×2 shifted for structures and 3×3 shifted for energies, which are extrapolated from a Gaussian smearing of 0.2 eV. Each energy had a search for lower electronic states. rev-vdW-DF2's also tested for a magnet, and the other methods have spin only where it found one. Wavenumbers are with the slab held still, so by the reduced mass the stretch of a bond to one of its atoms is too low, by up to about half where that atom is much the lighter. Reactants and products are each at their lowest found, and apart, from runs that aren't among those timed here. Atoms count as bonded within 1.22 times the sum of their covalent radii plus 0.1 Å, and hollows of different stacking aren't told apart.", "search": "The learned potential PET-MAD began 18 scans and 40 guesses with the bonds half made, and refined the lowest, which it also tried at 24 other places. Another learned potential climbed from 32 copies of the lowest tops. DFT tried 3 of the lowest paths, and a lower one may exist. Moves between sites and conformers are taken to be faster than the step. One calculator jumped between all these structures, which is the likely cause of any warning on its trajectory's energy.", "known_errors": ["Against 15 barriers of small molecules on Ru, Rh, Ir and NiAl, derived from measurements (three are those of functionals that match molecular beams, one of them RPBE), the mean absolute error was 0.41 eV (46% of the mean size) in rev-vdW-DF2, 0.50 (55%) in r²SCAN+rVV10, 0.35 (39%) in optB88-vdW and 0.16 (18%) in RPBE. On average rev-vdW-DF2 put the 7 from the gas 0.56 eV (77%) too low, the 5 splittings on the surface 0.29 eV (31%) too low and the 3 recombinations 0.28 eV (22%) too high. In rev-vdW-DF2, 29 differences between them of over 0.2 eV (0.87 on average) were 58% off, and 86% had the right sign. So rev-vdW-DF2 missed our pass mark (0.2 eV and 25%, with differences under 50% off and 85% right in sign). RPBE met it. Trends between faces are barely tested. No measured case had a halogen, a precursor or a large ligand, or was on Mo or a silicide.", "In all 26 whole reactions that were checked against tabulated enthalpies (of metal halides, carbonyls and RuO₄), all four methods put the way from the gaseous precursor to the film too far uphill, by a mean 1.6 to 1.9 eV a molecule (47% to 57% of the mean size). Their spread doesn't show this error, and how it's shared among the steps is unknown.", "A random 162 steps were searched again on PET-MAD alone, about three times as hard and from another seed. In rev-vdW-DF2 its top was over 0.1 eV lower (about 14% of a typical barrier) in 24, and that much higher in 11. Only 10 of the lower ones were converged saddles that lead to the products, and those were at most 0.5 eV lower.", "As a test of the program alone, VASP made r²SCAN+rVV10 single points on the same structures for 1099 steps of smaller fragments without spin. Its barriers differed from our DFT code's by a mean 0.004 eV (0.6% of their mean size), and by at most 0.03."], "outcome": "The top is a saddle that was converged on DFT's forces, with a negative curvature along its mode. DFT relaxations from its two sides gave the structures before and after it. Those could stop at 0.05 eV/Å, so either may be a shelf and no true minimum.", "top_above_the_reactants_eV": {"rev-vdW-DF2": 0.79, "r²SCAN+rVV10": 0.8, "optB88-vdW": 0.88, "RPBE": 0.9, "range": "0.11 eV, 13% of their mean size (0.09 eV without RPBE)"}, "reaction_energy_eV": {"rev-vdW-DF2": 0.14, "r²SCAN+rVV10": 0.04, "optB88-vdW": 0.21, "RPBE": 0.0, "range": "0.21 eV, of values near zero (0.17 eV without RPBE)", "signs": "too near zero to tell"}, "rates": {"about": "By transition-state theory, at kT/h over the highest in free energy of the top and the two sides, with no tunnelling, diffusion or count of equivalent paths. Where two fragments meet, a constant is per site, and is to be multiplied by both coverages. The adsorbate's atoms vibrate harmonically on a rigid slab, with imaginary modes and those under 50 cm⁻¹ raised to that, which understates the entropy of what is loosely bound.", "°C": [200, 300, 400], "forward": {"rev-vdW-DF2_zero_point_change_to_the_top_eV": -0.03, "rev-vdW-DF2_prefactor_over_the_top_at_300_°C_per_s": "1.2e+12", "log10_rate_constant_per_s": {"rev-vdW-DF2": [4.0, 5.4, 6.4], "r²SCAN+rVV10": [3.9, 5.3, 6.3], "optB88-vdW": [3.1, 4.7, 5.8], "RPBE": [2.9, 4.5, 5.6], "range": [1.1, 0.9, 0.8], "range_without_RPBE": [0.9, 0.7, 0.6]}}, "backward": {"rev-vdW-DF2_zero_point_change_to_the_top_eV": -0.02, "rev-vdW-DF2_prefactor_over_the_top_at_300_°C_per_s": "1.7e+12", "log10_rate_constant_per_s": {"rev-vdW-DF2": [5.5, 6.7, 7.5], "r²SCAN+rVV10": [4.4, 5.7, 6.7], "optB88-vdW": [5.3, 6.6, 7.4], "RPBE": [2.9, 4.5, 5.7], "range": [2.6, 2.2, 1.8], "range_without_RPBE": [1.1, 1.0, 0.8]}}}, "in_rev-vdW-DF2": {"apart": {"Al(C2H5)I*": "Al to 1 Al and 1 Cu; I to 1 Al", "AlI*": "Al to 5 Al and 1 Cu", "C2H5*": "C to 1 Al"}, "along_the_path": {"before": {"eV_against_the_top_on_the_structures_mesh": -0.02, "parting_Al1–C2_Å": 2.17, "bonded": "Al to 3 Al and 1 Cu; C to 1 Al"}, "top": {"eV_against_the_top_on_the_structures_mesh": 0.0, "parting_Al1–C2_Å": 2.45, "bonded": "Al to 3 Al and 1 Cu; C to 1 Al"}, "after": {"eV_against_the_top_on_the_structures_mesh": -0.47, "parting_Al1–C2_Å": 3.9, "bonded": "Al to 5 Al and 1 Cu; C to 1 Al"}}, "at_the_top": {"bonds_to_the_slab_Å": {"Al1–Cu(s)": [2.42], "Al1–Al(s)": [2.67, 2.83, 2.85], "C2–Al(s)": [2.09]}, "own_bonds_Å": {"Al1–C2": 2.45, "C2–H3": 1.11, "C2–H4": 1.12, "C2–C5": 1.53, "C5–H6": 1.1, "C5–H7": 1.1, "C5–H8": 1.1, "Al1–I9": 2.55}, "bader_charge_e": -0.31, "bader_charges_e": {"Al1": 1.16, "C2": -0.82, "H3": -0.0, "H4": 0.01, "C5": 0.03, "H6": 0.01, "H7": 0.0, "H8": -0.01, "I9": -0.69}, "work_function_eV": {"clean": 4.6, "with_it": 4.47}, "d_band_centre_of_the_bonded_atoms_when_clean_eV": -3.3, "largest_move_of_a_slab_atom_Å": 0.7, "wavenumbers_cm-1": "86i 22 36 69 80 95 130 154 178 232 360 365 456 855 925 982 1147 1184 1356 1363 1428 1437 2799 2894 2928 2990 3001", "structure_Å": "Al1 0.00 0.00 0.92; C2 1.20 1.86 1.98; H3 1.46 0.89 2.46; H4 2.22 2.29 1.84; C5 0.35 2.73 2.91; H6 0.84 2.86 3.89; H7 -0.64 2.28 3.09; H8 0.18 3.73 2.48; I9 -0.95 -1.07 3.04; Al(s) -0.09 -0.29 -1.89; Al(s) -2.05 1.24 -0.62; Cu(s) 1.99 -0.47 -0.38; Al(s) 0.95 2.29 -0.05"}}, "run_times": ["a search for a fragment's poses with the learned potential PET-MAD (81 atoms): 758 s on 16 vCPUs (Intel Xeon).", "a search for a step's saddles with the learned potential PET-MAD (81 atoms): 2,095 s on 16 vCPUs (Intel Xeon).", "rev-vdW-DF2 search for a saddle and its ends in our DFT code, with the learned potential PET-MAD choosing the steps, 2 runs (81 atoms): 257 to 690 s each on 16 vCPUs (AMD EPYC, Intel Xeon).", "rev-vdW-DF2 relaxation of a slab in our DFT code (72 atoms): 53 s on 16 vCPUs (Intel Xeon).", "rev-vdW-DF2 single point on a slab in our DFT code, with a search for lower electronic states, 3 runs (72 to 81 atoms): 18 to 295 s each on 16 vCPUs (AMD EPYC, Intel Xeon).", "r²SCAN+rVV10 single point on a slab in our DFT code, with a search for lower electronic states, 2 runs (72 to 81 atoms): 210 to 322 s each on 16 vCPUs (Intel Xeon).", "optB88-vdW single point on a slab in our DFT code, with a search for lower electronic states, 2 runs (72 to 81 atoms): 32 to 96 s each on 16 vCPUs (Intel Xeon).", "RPBE single point on a slab in our DFT code, with a search for lower electronic states, 2 runs (72 to 81 atoms): 27 to 33 s each on 16 vCPUs (AMD EPYC).", "searches for saddles and their ends with a learned potential, and not DFT (81 atoms): 42 s on one shared H100.", "rev-vdW-DF2 force constants of an adsorbate by finite differences in our DFT code, 2 runs (81 atoms): 561 to 573 s each on 16 vCPUs (Intel Xeon)."]}